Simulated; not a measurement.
{"formula": "Er3CoSi3", "space_group": "C2/m", "property": "surface energy and work function", "of": {"face": "(0 0 1)", "terminations": ["Er, with Co at 0.40 Å beneath it as cut", "Si, with Er at 0.17 Å beneath it as cut"]}, "method": {"name": "r²SCAN on a slab", "program": "our DFT code", "known_error": "In our r²SCAN tests on four faces of Fe and Ni, work functions were 0.25 to 1.0 eV too low, and Fe's mean surface energy matched measurement; other magnets' are untested."}, "notes": ["The slab was started in the crystal's magnetic order, and no other was tried at the face.", "The surface stress is rough: in our test on one face of a metal, it went from 0.8 to 1.9 N/m with the mesh and the thickness.", "The moments are sizes, for each element's outermost atoms, however deep those lie. Each is within a sphere whose radius is about 0.4 of its atom's shortest bond, so a change in that bond at the face changes the value by that alone.", "The cut breaks 14.1 Er–Er (3.54 to 3.56 Å), 14.1 Er–Si (2.84 to 2.86 Å), 9.4 Er–Co (3.23 Å) and 4.7 Co–Si (2.45 Å) bonds per nm², for the two new faces together.", "The slab's two sides differ, so its energy and stress are their means, and any pair of numbers is in the order of the terminations.", "The slab is bare and stoichiometric. A learned potential (PET-OMat) chose its cut and starting positions, from which r²SCAN relaxed it, with its middle held. A reconstruction may have been missed, and no other thickness was tried.", "The remaining notes are on the crystal's structure and ground state.", "Er is calculated as trivalent, with its 4f electrons held in the core, so their moment and levels are left out. Its PAW file is pslibrary's, regenerated with an added f projector that was set by agreement with VASP.", "r²SCAN puts the magnetic metals Cr, Fe and Co too low in energy beside many of their compounds, so one that has been made can seem unstable, most of all where that element is among its competing phases.", "r²SCAN can give a metal moments that are too large, or that the real one lacks, and can choose the wrong order."], "values": {"mean_surface_energy_J_per_m2": 1.37, "work_function_eV": [2.9, 3.2], "mean_tensile_surface_stress_averaged_over_directions_N_per_m": 1.9, "outer_atoms_move_out_from_slab_middle_A": [{"Er": -0.06}, {"Si": -0.08}], "moment_within_spheres_of_topmost_atoms_μB": [{"Co": 0.13}, {"Co": 0.61}], "their_moment_within_spheres_in_the_crystal_μB": [{"Co": 0.99}, {"Co": 0.99}]}, "structure": {"cell": {"a": 10.292, "b": 4.143, "c": 13.332, "beta": 110.88}, "sites": [["Er", "4i", 0.0277, 0, 0.3809], ["Er", "4i", 0.1008, 0, 0.9201], ["Er", "4i", 0.2481, 0, 0.2274], ["Co", "4i", 0.2519, 0, 0.5867], ["Si", "4i", 0.3591, 0, 0.4557], ["Si", "4i", 0.3858, 0, 0.9236], ["Si", "4i", 0.4463, 0, 0.759]], "relaxed_in": "r²SCAN", "starting_structure": "a calculated one from the Materials Project", "slab": {"atoms": 28, "thickness_A": 12.5, "surface_cell": {"a": 4.14, "b": 10.29, "gamma": 90.0}}}, "ground_state": {"method": "r²SCAN", "program": "our DFT code", "energy_above_hull_meV_per_atom": 2, "magnetic_order_without_4f_moments": "antiferromagnetic"}, "notes_on_the_results": {"notes": ["Another cut of this face gives 1.34 J/m², as the mean of its two sides."]}, "run_times": {"this_property": ["The learned potential PET-OMat, first guess at the structure, which DFT may not use (28 atoms): 15 s on 4 vCPUs (Intel Xeon).", "The learned potential PET-OMat, screening and relaxations of candidate slabs, 4 runs: from 38 s (at most 96 atoms, 1 face) to 2.9 min (at most 96 atoms, 13 faces) on 16 vCPUs, summing to 7.0 min.", "Our DFT code, r²SCAN relaxation in a fixed cell, 5 runs (spin-polarised, cell with vacuum): from 2.1 min (28 atoms, 36 k-points, 5 steps) to 15 min (84 atoms, 12 k-points, 6 steps) on 16 vCPUs (Intel Xeon), summing to 27 min.", "Our DFT code, r²SCAN single point, 7 runs (spin-polarised): from 3.1 min (56 atoms, 42 k-points, cell with vacuum) to 43 min (84 atoms, 30 k-points, cell with vacuum) on 16 vCPUs (Intel Xeon), summing to 68 min.", "Together these used 27 vCPU-hours.", "These runs were for 4 cuts of its faces together."]}}